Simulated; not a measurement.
{"formula": "KMnRhCl6", "space_group": "P312", "property": "electric field gradients and quadrupole couplings", "method": {"name": "r²SCAN+U+rVV10 (U = 1.7 eV on Mn)", "program": "dft", "known_error": "In our tests on 74 crystals, none a known magnet or with a U, 83 quadrupole couplings lay typically 10% from the measured ones, but small ones can be far off, and in four salts with nearly degenerate d orbitals Fe's Mössbauer splittings were mostly 1.6 to 3 times too large."}, "notes": ["The gradients are for atoms at rest. Vzz is the tensor's principal value of largest size. A coupling is the size of eQVzz/h, for the isotope's tabulated quadrupole moment Q (Stone, IAEA, INDC(NDS)-0833, 2021).", "The gradients are those of the magnetic state, whose order, uneven filling of the orbitals or slight distortion can give a site a gradient or an asymmetry that the structure's symmetry forbids. Where it makes a site's atoms differ, the largest is given. An NQR line leaves out the hyperfine field of that order, which would split it.", "The remaining notes are on the crystal's structure and ground state.", "In our tests on five chlorides and bromides, the gap in r²SCAN with a U was up to 1.5 eV too narrow.", "r²SCAN+U+rVV10 can choose the wrong magnetic order, or give one to a crystal that really has none."], "caution": "The crystal's structure or ground state is in some doubt; see the notes after the results.", "structure": {"cell": {"a": 6.321, "c": 6.81}, "sites": [["K", "1a", 0, 0, 0], ["Mn", "1d", "1/3", "2/3", 0.5], ["Rh", "1f", "2/3", "1/3", 0.5], ["Cl", "6l", 0.3738, 0.0217, 0.7006]], "relaxed_in": "r²SCAN+U+rVV10 (U = 1.7 eV on Mn)", "starting_structure": "a calculated one from the Alexandria database"}, "values": {"sites": {"K": {"Vzz_1e21_V_per_m2": -1.4, "asymmetry": 0.0, "isotope": "39K", "quadrupole_coupling_size_MHz": 2.05, "highest_NQR_line_MHz": 1.02}, "Mn": {"Vzz_1e21_V_per_m2": 1.16, "asymmetry": 0.0, "isotope": "55Mn", "quadrupole_coupling_size_MHz": 9.22, "highest_NQR_line_MHz": 2.77}, "Rh": {"Vzz_1e21_V_per_m2": 0.68, "asymmetry": 0.0}, "Cl": {"Vzz_1e21_V_per_m2": 17.0, "asymmetry": 0.58, "Vzz_axis": "towards a neighbouring Rh", "isotope": "35Cl", "quadrupole_coupling_size_MHz": 33.7, "highest_NQR_line_MHz": 17.7}}}, "ground_state": {"method": "r²SCAN+U+rVV10", "program": "dft", "energy_above_hull_meV_per_atom": 31, "magnetic_order": "ferromagnetic", "kind_of_order_is_decided_in_this_method": false}, "notes_on_the_results": {"notes": ["By Löwdin's projections, Cl's p orbital along the axis of Vzz holds 1.64 electrons, and the two across it 1.93 each on average. These counts move charge from anions to cations, so they compare only between sites with like neighbours, and to about 0.03 electron. In our tests such counts followed large changes of a gradient, but not always those of about 10%.", "The remaining notes are on the crystal's structure and ground state.", "The magnetic order is undecided, since the lowest states are too close to rank with confidence."]}, "run_times": {"this_property": ["r²SCAN+U+rVV10 single point with electric field gradients (9 atoms, 192 k-points, spin-polarised): 2.8 min on 4 vCPUs (Intel Xeon).", "r²SCAN+U+rVV10 single point (9 atoms, 192 k-points, spin-polarised): 2.8 min on 4 vCPUs (Intel Xeon).", "Together these used 23 vCPU-minutes."]}}